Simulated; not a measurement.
{"formula": "TlSbS2", "space_group": "P-1", "property": "the band gap as a Kohn–Sham gap plus an explicit derivative discontinuity", "method": {"name": "the GLLB-SC potential, starting from the crystal as relaxed in r²SCAN+rVV10", "program": "GPAW 26.7.0", "run_in": "GLLB-SC", "in_general": "Kuisma and colleagues' potential (2010) models exact exchange, and jumps when an electron is added. It runs self-consistently on the ground state's structure, in any antiferromagnetic order, without spin–orbit coupling. Against measured gaps (Tran and Blaha's list, 2017), at measured cells, ours err by 0.35 eV without bias for 29 common s–p semiconductors. They average 0.8 eV too high for 19 wide-gap insulators, and 0.9 too low for four copper(I) compounds. GPAW gives the levels and the discontinuity, and our own scripts find the band edges. Any check in JDFTx uses pseudopotentials from an atomic solver of our own, since it can't read GPAW's files."}, "structure": {"cell": {"a": 6.148, "b": 6.319, "c": 11.78, "alpha": 101.37, "beta": 97.6, "gamma": 104.03}, "sites": [["Tl", "2i", 0.0606, 0.3087, 0.1613], ["Tl", "2i", 0.3987, 0.7169, 0.5841], ["Sb", "2i", 0.095, 0.2168, 0.6556], ["Sb", "2i", 0.468, 0.7854, 0.0939], ["S", "2i", 0.0877, 0.1824, 0.4058], ["S", "2i", 0.1271, 0.2134, 0.8803], ["S", "2i", 0.4863, 0.8125, 0.8613], ["S", "2i", 0.499, 0.7795, 0.3251]], "relaxed_in": "r²SCAN+rVV10", "starting_structure": "a measured one from the Crystallography Open Database"}, "values": {"band_gap_in_GLLB-SC_in_eV": 2.35, "excess_of_the_least_direct_gap_over_the_band_gap_in_GLLB-SC_in_eV": 0.02}, "notes_on_the_results": {"notes": ["Band gap in GLLB-SC, by GPAW, on the structure that r²SCAN+rVV10 gave: 2.35 eV, indirect, from a point near k = (−0.43, 0.15, 0.15) to a point near k = (−0.47, 0.05, 0.23). At their nearest, the two edges' k-points lie 0.12 Å⁻¹ apart. The least direct gap is 2.37 eV, at a point near k = (−0.44, 0.13, 0.17). Here k is in the reciprocal axes of the conventional cell.", "The Kohn–Sham levels lie 1.62 eV apart, and the derivative discontinuity raises the empty ones by 0.73 eV.", "Band gap in r²SCAN+rVV10 itself, by our DFT code in the ground state: 1.50 eV, indirect, from a point near k = (−0.43, 0.15, 0.15) to a point near k = (−0.46, 0.06, 0.21)."]}, "run_times": {"this_calculation": ["GPAW, GLLB-SC ground state and band-edge search (16 atoms, 24 k-points): 18 min on 16 vCPUs (AMD EPYC)."]}}